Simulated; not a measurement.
{"material": "amorphous Sc₂O₃ on GaP", "family": "amorphous insulators on silicon, germanium and other cubic channels", "design": {"channel": "GaP", "host": "Sc", "guest": null, "share": 0.2, "nitrogen": 0}, "what": "one periodic stack of amorphous Sc₂O₃ and GaP(001), with two interfaces", "formula": "Ga48Sc50O87P40", "method": "A stack is periodic, with two abrupt interfaces on GaP(001), and has no native oxide, interlayer, hydrogen or fixed charge. Both of the channel's faces end in Ga. The insulator has just enough extra anions to take the electrons of the faces' cut bonds. The insulator was melted and quenched between the faces by the learned potential PET-MAD, with every mass set to 25 u, under restraints that keep the channel whole, its back bonds free of anions, the anions apart and the film unpolarised. Then r²SCAN relaxed it for up to about eight steps at one k-point, with the channel's inner planes held, and lined up the two sides by the potentials at their atoms. The insulator's edges are medians over 6 cells of the glass alone, which PET-MAD quenched and r²SCAN relaxed. They are from PBE0 with 1/ε∞ of exact exchange, in one snapshot of PET-MAD's zero-point and 300 K vibrations. The channel's edges are HSE06's at r²SCAN's lattice, with the valence edge raised as spin–orbit coupling raises r²SCAN's. The code is our DFT code, but for the channel's lattice and spin–orbit shift and the glass's ε∞, which are VASP's.", "check_against_measurements": {"summary": "This method failed its check, against internal photoemission from one group on 12 channels and photoemission from seven groups on silicon. Between channels, a change in the insulator's conduction edge over the channel's valence edge was 0.68 eV off (root mean square), where 0.5 was allowed and predicting no change gives 0.70. A change of insulator was 0.69 eV off for electrons, against 0.64, and 0.87 for holes, against 0.92. Without silica, both were about twice as far off as predicting no change. Against internal photoemission, the conduction edges of insulators other than silica lay 0.5 eV too low on silicon, on average, and 0.5 eV too high on germanium. Barriers for holes were 0.7 eV too high on average, and Al₂O₃'s and HfO₂'s on silicon 0.9 to 2.3 eV too high. Nine of the alloy channels weren't compared, SiGe among them. The channel's gap, which the barrier for electrons subtracts, is unchecked, as are the density, the permittivity and the bonds.", "properties": {}}, "caveats": ["The potential feels no long-range field, and it sets where the ions near the interface end up, and so the interface's dipole. Melting eight pairs again in r²SCAN moved their mean barriers by up to 0.7 eV, and the standard errors leave that out.", "A stack has a gap if r²SCAN gives it over 0.3 eV at its one k-point. The others are averaged in, and the mean is unsound if they are the majority.", "By our own rule, a cell is partly crystallised if its cations' strongest Bragg peak is over half a perfect crystal's. Glassy ones have 0.15 to 0.4 of it, and some lie between.", "The hybrid's gaps of these glasses can miss those of real films by about 2 eV either way. Silica's is 9.9 eV against a measured 8.9 (Afanas'ev and Stesmans, 2000)."], "this_stack": {"electron_barrier_ev": 1.353, "hole_barrier_ev": 2.187, "r2scan_gap_at_one_k_point_ev": 1.787}, "mean_of_all_stacks": {"electron_barrier_ev": 1.302, "hole_barrier_ev": 2.238, "percent_with_a_gap": 100.0}, "partly_crystallised": false, "strongest_bragg_peak_of_the_cations": 0.246, "mean_atom_of_the_channel_faces": {"bonds_to_insulator_anions": 1.938, "bonds_to_insulator_cations": 0.0, "bonds_along_the_face": 0.0, "share_with_under_four_bonds": 0.188}, "largest_force_left_ev_angstrom": 0.063, "quench_ps": 13.8, "structure_from_learned_potential": {"lattice_angstrom": [[10.9, 0.0, 0.0], [0.0, 10.9, 0.0], [0.0, 0.0, 30.95]], "sites_fractional": [["Ga", 0.0222, 0.0252, 0.4419], ["Ga", 0.2315, 0.2334, 0.4449], ["Ga", 0.0162, 0.4927, 0.4352], ["Ga", 0.2341, 0.7424, 0.4616], ["Ga", 0.4498, 0.9609, 0.4454], ["Ga", 0.7893, 0.2784, 0.439], ["Ga", 0.5266, 0.5187, 0.4466], ["Ga", 0.7201, 0.7256, 0.4296], ["P", 0.1384, 0.369, 0.3935], ["P", 0.3672, 0.1164, 0.3986], ["P", 0.134, 0.8732, 0.4038], ["P", 0.3711, 0.6233, 0.4046], ["P", 0.633, 0.3804, 0.3988], ["P", 0.8803, 0.126, 0.396], ["P", 0.6186, 0.8869, 0.3994], ["P", 0.879, 0.6235, 0.3966], ["Ga", 0.0037, 0.2511, 0.3518], ["Ga", 0.2469, 0.9956, 0.353], ["Ga", 0.0058, 0.7571, 0.3549], ["Ga", 0.2599, 0.5035, 0.354], ["Ga", 0.5002, 0.2488, 0.3546], ["Ga", 0.7514, 0.0031, 0.3528], ["Ga", 0.4922, 0.7453, 0.3556], ["Ga", 0.7507, 0.5005, 0.351], ["P", 0.125, 0.125, 0.3082], ["P", 0.375, 0.375, 0.3082], ["P", 0.125, 0.625, 0.3082], ["P", 0.375, 0.875, 0.3082], ["P", 0.625, 0.125, 0.3082], ["P", 0.875, 0.375, 0.3082], ["P", 0.625, 0.625, 0.3082], ["P", 0.875, 0.875, 0.3082], ["Ga", 0.0, 0.0, 0.2641], ["Ga", 0.25, 0.25, 0.2641], ["Ga", 0.0, 0.5, 0.2641], ["Ga", 0.25, 0.75, 0.2641], ["Ga", 0.5, 0.0, 0.2641], ["Ga", 0.75, 0.25, 0.2641], ["Ga", 0.5, 0.5, 0.2641], ["Ga", 0.75, 0.75, 0.2641], ["P", 0.125, 0.375, 0.2201], ["P", 0.375, 0.125, 0.2201], ["P", 0.125, 0.875, 0.2201], ["P", 0.375, 0.625, 0.2201], ["P", 0.625, 0.375, 0.2201], ["P", 0.875, 0.125, 0.2201], ["P", 0.625, 0.875, 0.2201], ["P", 0.875, 0.625, 0.2201], ["Ga", 0.0, 0.25, 0.1761], ["Ga", 0.25, 0.0, 0.1761], ["Ga", 0.0, 0.75, 0.1761], ["Ga", 0.25, 0.5, 0.1761], ["Ga", 0.5, 0.25, 0.1761], ["Ga", 0.75, 0.0, 0.1761], ["Ga", 0.5, 0.75, 0.1761], ["Ga", 0.75, 0.5, 0.1761], ["P", 0.125, 0.125, 0.1321], ["P", 0.375, 0.375, 0.1321], ["P", 0.125, 0.625, 0.1321], ["P", 0.375, 0.875, 0.1321], ["P", 0.625, 0.125, 0.1321], ["P", 0.875, 0.375, 0.1321], ["P", 0.625, 0.625, 0.1321], ["P", 0.875, 0.875, 0.1321], ["Ga", 0.999, 0.9998, 0.0866], ["Ga", 0.2509, 0.2488, 0.0881], ["Ga", 0.9986, 0.4991, 0.0882], ["Ga", 0.2524, 0.7511, 0.0886], ["Ga", 0.5019, 0.0011, 0.0874], ["Ga", 0.752, 0.2488, 0.0856], ["Ga", 0.5059, 0.4977, 0.0868], ["Ga", 0.7557, 0.746, 0.0873], ["P", 0.1236, 0.3728, 0.0459], ["P", 0.3827, 0.1339, 0.0425], ["P", 0.1288, 0.8721, 0.0418], ["P", 0.3795, 0.6286, 0.044], ["P", 0.6337, 0.3803, 0.0402], ["P", 0.8791, 0.1222, 0.0396], ["P", 0.6365, 0.8782, 0.0438], ["P", 0.8809, 0.623, 0.0409], ["Ga", 0.9956, 0.2642, 0.9983], ["Ga", 0.2553, 0.0068, 0.0039], ["Ga", 0.0315, 0.7206, 0.9982], ["Ga", 0.2478, 0.4996, 0.0043], ["Ga", 0.5122, 0.256, 0.995], ["Ga", 0.7409, 0.0112, 0.994], ["Ga", 0.5129, 0.7502, 0.0041], ["Ga", 0.7787, 0.4848, 0.9932], ["O", 0.5469, 0.2125, 0.5532], ["Sc", 0.4558, 0.9215, 0.6435], ["O", 0.0514, 0.2144, 0.9443], ["O", 0.5185, 0.4314, 0.4976], ["O", 0.1719, 0.7731, 0.5205], ["O", 0.8876, 0.6523, 0.6962], ["O", 0.2896, 0.2547, 0.8884], ["Sc", 0.6464, 0.4065, 0.8979], ["O", 0.861, 0.3867, 0.7015], ["Sc", 0.0266, 0.5917, 0.6501], ["O", 0.9379, 0.6841, 0.5415], ["O", 0.3496, 0.3883, 0.9788], ["O", 0.9261, 0.3633, 0.4603], ["O", 0.6985, 0.2004, 0.4825], ["O", 0.2646, 0.0452, 0.8384], ["Sc", 0.8742, 0.6165, 0.844], ["O", 0.7799, 0.9841, 0.9358], ["O", 0.1503, 0.4165, 0.5414], ["O", 0.3844, 0.5566, 0.8151], ["O", 0.6679, 0.8416, 0.7374], ["Sc", 0.1987, 0.0257, 0.6303], ["O", 0.8641, 0.6209, 0.7809], ["O", 0.0438, 0.9847, 0.8817], ["Sc", 0.9389, 0.3202, 0.9051], ["O", 0.3795, 0.6178, 0.5389], ["O", 0.9478, 0.8619, 0.727], ["Sc", 0.4229, 0.9232, 0.8543], ["O", 0.0492, 0.2645, 0.8534], ["O", 0.4015, 0.61, 0.6324], ["O", 0.9349, 0.9391, 0.4838], ["O", 0.0705, 0.9588, 0.5916], ["O", 0.4529, 0.8386, 0.5763], ["O", 0.2266, 0.2044, 0.6521], ["O", 0.512, 0.0718, 0.8749], ["O", 0.4394, 0.157, 0.7633], ["Sc", 0.0269, 0.0254, 0.726], ["O", 0.845, 0.9373, 0.5628], ["Sc", 0.1701, 0.335, 0.6041], ["Sc", 0.6431, 0.1278, 0.9151], ["O", 0.7724, 0.7718, 0.8638], ["Sc", 0.6349, 0.6775, 0.9053], ["O", 0.3279, 0.3001, 0.4869], ["O", 0.1925, 0.9933, 0.7012], ["O", 0.438, 0.0842, 0.6819], ["Sc", 0.2506, 0.8153, 0.7055], ["Sc", 0.5208, 0.7462, 0.5223], ["O", 0.018, 0.7412, 0.8578], ["O", 0.7663, 0.2623, 0.8961], ["Sc", 0.5122, 0.2407, 0.4904], ["O", 0.663, 0.451, 0.5906], ["Sc", 0.1676, 0.1153, 0.9057], ["O", 0.526, 0.7549, 0.8576], ["Sc", 0.5417, 0.6998, 0.7119], ["O", 0.8808, 0.5244, 0.6194], ["Sc", 0.2934, 0.1757, 0.7158], ["O", 0.0999, 0.154, 0.4723], ["Sc", 0.8089, 0.5613, 0.5626], ["O", 0.6118, 0.7789, 0.6504], ["Sc", 0.7815, 0.0196, 0.5077], ["O", 0.9781, 0.7606, 0.9437], ["Sc", 0.3788, 0.3892, 0.9165], ["O", 0.4959, 0.5387, 0.9039], ["O", 0.2385, 0.5223, 0.8903], ["O", 0.6409, 0.3937, 0.7595], ["O", 0.3508, 0.366, 0.5965], ["O", 0.8055, 0.9479, 0.6457], ["O", 0.6245, 0.6512, 0.47], ["Sc", 0.2623, 0.6121, 0.7726], ["O", 0.1199, 0.5936, 0.4677], ["Sc", 0.0068, 0.8592, 0.5401], ["Sc", 0.5313, 0.9953, 0.7409], ["O", 0.4327, 0.8543, 0.7086], ["O", 0.6119, 0.1138, 0.9798], ["O", 0.8643, 0.4022, 0.5389], ["Sc", 0.9077, 0.8768, 0.9004], ["Sc", 0.0907, 0.6336, 0.9075], ["O", 0.5373, 0.2921, 0.936], ["Sc", 0.9293, 0.0852, 0.5996], ["O", 0.5192, 0.9194, 0.7995], ["O", 0.2793, 0.8509, 0.6397], ["Sc", 0.0082, 0.695, 0.7471], ["O", 0.2562, 0.0175, 0.9478], ["Sc", 0.6965, 0.87, 0.5934], ["O", 0.1141, 0.5282, 0.7908], ["Sc", 0.7283, 0.2848, 0.5557], ["Sc", 0.7087, 0.111, 0.6585], ["Sc", 0.4288, 0.2232, 0.632], ["O", 0.277, 0.7985, 0.8658], ["O", 0.3946, 0.8203, 0.4736], ["O", 0.5971, 0.0215, 0.6129], ["Sc", 0.4883, 0.0276, 0.554], ["O", 0.1224, 0.4291, 0.6598], ["Sc", 0.5807, 0.606, 0.6196], ["Sc", 0.7509, 0.3983, 0.6461], ["O", 0.7011, 0.532, 0.8512], ["Sc", 0.0033, 0.283, 0.5217], ["O", 0.1417, 0.6314, 0.5993], ["O", 0.1851, 0.7814, 0.771], ["O", 0.6639, 0.6917, 0.5678], ["Sc", 0.5563, 0.2674, 0.7245], ["O", 0.7954, 0.2291, 0.6151], ["O", 0.0599, 0.2117, 0.5813], ["O", 0.964, 0.1288, 0.6715], ["Sc", 0.7992, 0.822, 0.6926], ["O", 0.1418, 0.657, 0.6991], ["O", 0.867, 0.1581, 0.5378], ["Sc", 0.5612, 0.4831, 0.8086], ["O", 0.52, 0.3409, 0.8495], ["O", 0.3595, 0.0651, 0.5998], ["O", 0.3743, 0.6097, 0.7206], ["Sc", 0.3123, 0.4995, 0.6741], ["Sc", 0.6455, 0.7851, 0.8054], ["O", 0.7194, 0.54, 0.9414], ["O", 0.893, 0.3761, 0.971], ["O", 0.6087, 0.6344, 0.7694], ["Sc", 0.1623, 0.4148, 0.8399], ["Sc", 0.4005, 0.2045, 0.8352], ["O", 0.6664, 0.1101, 0.7213], ["Sc", 0.0981, 0.5991, 0.5341], ["O", 0.454, 0.0657, 0.4914], ["O", 0.2597, 0.2953, 0.8042], ["O", 0.6309, 0.9179, 0.5264], ["Sc", 0.3759, 0.6443, 0.8707], ["O", 0.1077, 0.2064, 0.7402], ["O", 0.3844, 0.3377, 0.6964], ["O", 0.6476, 0.547, 0.6797], ["O", 0.1449, 0.6077, 0.9735], ["Sc", 0.3026, 0.7215, 0.5896], ["Sc", 0.017, 0.2919, 0.6923], ["Sc", 0.7646, 0.5243, 0.7343], ["O", 0.983, 0.4985, 0.8831], ["O", 0.6009, 0.2742, 0.6598], ["Sc", 0.3541, 0.4332, 0.5341], ["Sc", 0.134, 0.8843, 0.833], ["O", 0.5384, 0.7677, 0.9488], ["Sc", 0.1287, 0.1614, 0.8071], ["O", 0.051, 0.0054, 0.7898]]}, "structure_after_r2scan": {"lattice_angstrom": [[10.9, 0.0, 0.0], [0.0, 10.9, 0.0], [0.0, 0.0, 30.95]], "sites_fractional": [["Ga", 0.0084, 0.0257, 0.442], ["Ga", 0.2189, 0.2278, 0.444], ["Ga", 0.0105, 0.4906, 0.4348], ["Ga", 0.2202, 0.7462, 0.4613], ["Ga", 0.4416, 0.9587, 0.4442], ["Ga", 0.78, 0.2796, 0.4397], ["Ga", 0.5202, 0.5199, 0.4455], ["Ga", 0.7167, 0.7257, 0.4323], ["P", 0.1335, 0.3682, 0.3928], ["P", 0.3602, 0.1149, 0.3978], ["P", 0.1247, 0.8753, 0.4038], ["P", 0.366, 0.6249, 0.4038], ["P", 0.6282, 0.3823, 0.3983], ["P", 0.8731, 0.129, 0.3954], ["P", 0.6152, 0.8848, 0.3999], ["P", 0.8739, 0.6237, 0.3972], ["Ga", 0.0006, 0.2497, 0.3515], ["Ga", 0.2429, 0.9929, 0.3526], ["Ga", 0.0021, 0.7552, 0.3548], ["Ga", 0.2581, 0.5024, 0.3537], ["Ga", 0.4971, 0.2471, 0.355], ["Ga", 0.7485, 0.0012, 0.353], ["Ga", 0.4912, 0.7436, 0.3556], ["Ga", 0.7492, 0.4999, 0.3512], ["P", 0.125, 0.125, 0.3082], ["P", 0.375, 0.375, 0.3082], ["P", 0.125, 0.625, 0.3082], ["P", 0.375, 0.875, 0.3082], ["P", 0.625, 0.125, 0.3082], ["P", 0.875, 0.375, 0.3082], ["P", 0.625, 0.625, 0.3082], ["P", 0.875, 0.875, 0.3082], ["Ga", 0.0, 0.0, 0.2641], ["Ga", 0.25, 0.25, 0.2641], ["Ga", 0.0, 0.5, 0.2641], ["Ga", 0.25, 0.75, 0.2641], ["Ga", 0.5, 0.0, 0.2641], ["Ga", 0.75, 0.25, 0.2641], ["Ga", 0.5, 0.5, 0.2641], ["Ga", 0.75, 0.75, 0.2641], ["P", 0.125, 0.375, 0.2201], ["P", 0.375, 0.125, 0.2201], ["P", 0.125, 0.875, 0.2201], ["P", 0.375, 0.625, 0.2201], ["P", 0.625, 0.375, 0.2201], ["P", 0.875, 0.125, 0.2201], ["P", 0.625, 0.875, 0.2201], ["P", 0.875, 0.625, 0.2201], ["Ga", 0.0, 0.25, 0.1761], ["Ga", 0.25, 0.0, 0.1761], ["Ga", 0.0, 0.75, 0.1761], ["Ga", 0.25, 0.5, 0.1761], ["Ga", 0.5, 0.25, 0.1761], ["Ga", 0.75, 0.0, 0.1761], ["Ga", 0.5, 0.75, 0.1761], ["Ga", 0.75, 0.5, 0.1761], ["P", 0.125, 0.125, 0.1321], ["P", 0.375, 0.375, 0.1321], ["P", 0.125, 0.625, 0.1321], ["P", 0.375, 0.875, 0.1321], ["P", 0.625, 0.125, 0.1321], ["P", 0.875, 0.375, 0.1321], ["P", 0.625, 0.625, 0.1321], ["P", 0.875, 0.875, 0.1321], ["Ga", 0.9983, 0.0011, 0.0861], ["Ga", 0.2494, 0.2498, 0.0879], ["Ga", 0.9973, 0.4995, 0.0882], ["Ga", 0.2511, 0.7522, 0.0884], ["Ga", 0.5002, 0.002, 0.0868], ["Ga", 0.7504, 0.2496, 0.0852], ["Ga", 0.5044, 0.4983, 0.0868], ["Ga", 0.7531, 0.7479, 0.0873], ["P", 0.1197, 0.3717, 0.0455], ["P", 0.3796, 0.135, 0.0416], ["P", 0.1282, 0.8746, 0.0411], ["P", 0.3754, 0.6269, 0.0442], ["P", 0.6311, 0.3814, 0.0398], ["P", 0.8749, 0.1218, 0.0387], ["P", 0.6332, 0.8779, 0.0427], ["P", 0.8773, 0.6235, 0.0416], ["Ga", 0.9904, 0.2648, 0.9971], ["Ga", 0.2531, 0.009, 0.0013], ["Ga", 0.0259, 0.7233, 0.9994], ["Ga", 0.2421, 0.5001, 0.004], ["Ga", 0.5077, 0.2584, 0.9941], ["Ga", 0.7335, 0.0132, 0.9925], ["Ga", 0.5064, 0.7497, 0.0038], ["Ga", 0.7754, 0.4877, 0.9927], ["O", 0.5284, 0.2095, 0.5533], ["Sc", 0.4305, 0.93, 0.6417], ["O", 0.0471, 0.2172, 0.943], ["O", 0.5028, 0.433, 0.4962], ["O", 0.1506, 0.7779, 0.5183], ["O", 0.868, 0.6611, 0.6931], ["O", 0.2834, 0.2665, 0.8853], ["Sc", 0.6431, 0.4108, 0.8973], ["O", 0.8474, 0.392, 0.6989], ["Sc", 0.0035, 0.5936, 0.6476], ["O", 0.9156, 0.6847, 0.5381], ["O", 0.3454, 0.3889, 0.9786], ["O", 0.9181, 0.364, 0.4605], ["O", 0.6841, 0.2017, 0.4821], ["O", 0.2499, 0.0504, 0.8386], ["Sc", 0.8687, 0.6215, 0.8422], ["O", 0.7691, 0.9855, 0.9341], ["O", 0.1287, 0.4206, 0.5388], ["O", 0.3753, 0.5528, 0.821], ["O", 0.654, 0.8486, 0.7363], ["Sc", 0.1711, 0.0389, 0.631], ["O", 0.8587, 0.6231, 0.7786], ["O", 0.0354, 0.9897, 0.8819], ["Sc", 0.933, 0.3237, 0.9044], ["O", 0.3608, 0.6213, 0.5405], ["O", 0.9317, 0.8726, 0.7226], ["Sc", 0.4118, 0.9283, 0.8503], ["O", 0.0469, 0.2759, 0.8531], ["O", 0.3737, 0.6134, 0.6386], ["O", 0.9142, 0.9429, 0.4829], ["O", 0.051, 0.965, 0.5893], ["O", 0.4307, 0.8386, 0.5766], ["O", 0.2233, 0.2188, 0.6499], ["O", 0.5017, 0.0766, 0.8724], ["O", 0.4279, 0.1639, 0.7622], ["Sc", 0.0215, 0.0298, 0.7247], ["O", 0.8241, 0.9351, 0.5623], ["Sc", 0.1568, 0.3472, 0.6023], ["Sc", 0.6343, 0.1309, 0.9134], ["O", 0.7652, 0.7758, 0.8625], ["Sc", 0.6314, 0.6829, 0.905], ["O", 0.3146, 0.2985, 0.4849], ["O", 0.1892, 0.0046, 0.7018], ["O", 0.4302, 0.0983, 0.679], ["Sc", 0.2389, 0.8183, 0.7049], ["Sc", 0.5005, 0.7439, 0.5224], ["O", 0.0096, 0.7476, 0.8598], ["O", 0.7604, 0.2647, 0.8957], ["Sc", 0.4973, 0.2422, 0.4901], ["O", 0.6411, 0.4538, 0.5899], ["Sc", 0.1625, 0.1212, 0.903], ["O", 0.5179, 0.765, 0.8587], ["Sc", 0.5252, 0.7115, 0.7124], ["O", 0.8586, 0.528, 0.6168], ["Sc", 0.2805, 0.1914, 0.7144], ["O", 0.0881, 0.1514, 0.4724], ["Sc", 0.7841, 0.5637, 0.5603], ["O", 0.5938, 0.7825, 0.6496], ["Sc", 0.7615, 0.0213, 0.508], ["O", 0.9681, 0.7634, 0.9453], ["Sc", 0.3756, 0.3936, 0.9164], ["O", 0.4936, 0.5407, 0.904], ["O", 0.2316, 0.5323, 0.8938], ["O", 0.628, 0.4034, 0.7581], ["O", 0.3358, 0.3639, 0.5881], ["O", 0.7814, 0.9636, 0.6442], ["O", 0.6151, 0.6513, 0.4706], ["Sc", 0.2557, 0.6593, 0.7879], ["O", 0.1166, 0.5929, 0.4662], ["Sc", 0.9866, 0.8622, 0.539], ["Sc", 0.5177, 0.0076, 0.7385], ["O", 0.42, 0.8679, 0.7059], ["O", 0.6053, 0.1164, 0.9787], ["O", 0.8408, 0.4021, 0.5378], ["Sc", 0.9011, 0.8782, 0.9004], ["Sc", 0.0741, 0.632, 0.9094], ["O", 0.5328, 0.2951, 0.9351], ["Sc", 0.9082, 0.0848, 0.6006], ["O", 0.5047, 0.9234, 0.7969], ["O", 0.2543, 0.8576, 0.6392], ["Sc", 0.9942, 0.7061, 0.7422], ["O", 0.2517, 0.0188, 0.9449], ["Sc", 0.6725, 0.8718, 0.5922], ["O", 0.12, 0.5487, 0.7967], ["Sc", 0.7091, 0.2854, 0.5562], ["Sc", 0.6695, 0.1188, 0.6553], ["Sc", 0.4108, 0.2259, 0.6241], ["O", 0.2719, 0.7874, 0.8453], ["O", 0.3807, 0.8214, 0.4735], ["O", 0.5712, 0.0239, 0.6094], ["Sc", 0.4621, 0.024, 0.5516], ["O", 0.1024, 0.4346, 0.659], ["Sc", 0.5544, 0.6069, 0.6203], ["Sc", 0.7311, 0.4041, 0.6451], ["O", 0.6936, 0.5391, 0.8508], ["Sc", 0.9849, 0.2857, 0.5228], ["O", 0.1174, 0.635, 0.5968], ["O", 0.15, 0.8032, 0.7663], ["O", 0.6398, 0.6925, 0.5683], ["Sc", 0.5365, 0.2819, 0.7226], ["O", 0.7769, 0.2322, 0.6172], ["O", 0.0413, 0.2224, 0.5834], ["O", 0.9812, 0.1204, 0.6653], ["Sc", 0.7808, 0.8327, 0.6899], ["O", 0.1247, 0.6606, 0.6946], ["O", 0.848, 0.1587, 0.5393], ["Sc", 0.5517, 0.4893, 0.8089], ["O", 0.5158, 0.3436, 0.8488], ["O", 0.3348, 0.0658, 0.598], ["O", 0.3463, 0.6473, 0.729], ["Sc", 0.2784, 0.5232, 0.6858], ["Sc", 0.6347, 0.7925, 0.8046], ["O", 0.7144, 0.5457, 0.9415], ["O", 0.8891, 0.379, 0.9707], ["O", 0.5935, 0.6435, 0.77], ["Sc", 0.1736, 0.4217, 0.8398], ["Sc", 0.395, 0.2095, 0.833], ["O", 0.6505, 0.1237, 0.7191], ["Sc", 0.0774, 0.604, 0.532], ["O", 0.4388, 0.0674, 0.4891], ["O", 0.2524, 0.2972, 0.8011], ["O", 0.6089, 0.9171, 0.526], ["Sc", 0.3722, 0.6495, 0.8747], ["O", 0.09, 0.2174, 0.7375], ["O", 0.3595, 0.3612, 0.7039], ["O", 0.6286, 0.553, 0.6794], ["O", 0.1369, 0.6094, 0.9746], ["Sc", 0.2811, 0.7219, 0.592], ["Sc", 0.0017, 0.2926, 0.6873], ["Sc", 0.7527, 0.53, 0.7324], ["O", 0.9661, 0.5042, 0.8843], ["O", 0.5745, 0.2878, 0.6572], ["Sc", 0.3315, 0.4379, 0.5291], ["Sc", 0.1165, 0.8978, 0.8303], ["O", 0.522, 0.7659, 0.9479], ["Sc", 0.1135, 0.1758, 0.8046], ["O", 0.0326, 0.0196, 0.7897]]}, "definitions": "The barrier for holes is the channel's valence edge less the insulator's, and that for electrons is the insulator's conduction edge less the channel's. By our own rule, the glass's valence edge passes over one filled level for every 20 anions, which in oxides usually puts it 0.2 to 0.7 eV under the highest, and with nitrogen can put it further. Its conduction edge passes over up to as many empty levels that are spread over fewer than ten atoms.", "run_times": ["r²SCAN and HSE06 on the channel's crystal in our DFT code (8 atoms): 15 s on 16 vCPUs (AMD EPYC).", "melt, quench and vibrations of the glass with PET-MAD, 6 runs (105 atoms): 959 to 2,937 s each on 4 vCPUs (AMD EPYC, Intel Xeon).", "r²SCAN relaxation of the glass in our DFT code, 6 runs (105 atoms): 75 to 466 s each on 16 vCPUs (AMD EPYC, Intel Xeon).", "levels of the glass in our DFT code, once with HSE06 and twice with dielectric-dependent PBE0, 6 runs (105 atoms): 253 to 497 s each on 16 vCPUs (AMD EPYC).", "melt and quench of the insulator on the channel with PET-MAD, 10 runs (225 atoms): 481 to 1,650 s each on 16 vCPUs (AMD EPYC, Intel Xeon).", "r²SCAN relaxation of the stack in our DFT code, 10 runs (225 atoms): 153 to 528 s each on 16 vCPUs (Intel Xeon)."]}